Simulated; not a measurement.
{"formula": "LaAsSe", "space_group": "P2_1/m", "property": "optical response and colour of a metal", "method": {"name": "r²SCAN+rVV10", "program": "dft", "known_error": "In our tests on 21 metals, its reflectance near 633 nm missed the measured one by 4 percentage points in the median, but by 19 to 28 in copper, TiN and AuAl₂, and in an earlier test by 38 in VN."}, "notes": ["The spectrum is that of independent particles, without local fields or spin–orbit coupling. The free electrons' damping isn't calculated, but taken as 0.1 eV. The transitions between bands are smeared by 0.1 eV, and their lifetimes, which would smooth peaks and dips, are left out.", "A reflectance is a flat surface's at normal incidence, and the colour is that of its mirror reflection in daylight. They and ε are means over polarisations. The film is free-standing and has that mean ε, and the sunlight is AM1.5G. The sphere is far smaller than the wavelength, and a value for a range is a mean over photon energy.", "r²SCAN+rVV10 misplaces the f levels of La, so the transitions from or to them are unreliable."], "caution": "The crystal's structure or ground state is in some doubt; see the notes after the results.", "values": {"unscreened_plasma_energy_of_free_electrons_eV": null, "polarisation_of_plasmon_and_onset": "none, as they are those of the mean ε", "lowest_plasmon_eV": null, "interband_onset_eV": null, "reflectance_percent": {"450 nm": 40, "550 nm": 35, "633 nm": 36, "650 nm": 36}, "permittivity_at_633_nm": {"ε1": 11, "ε2": 7.7}, "interband_ε2": {"0.5 eV": 9.8, "0.75 eV": 8.1, "1 eV": 7.0, "1.25 eV": 7.4, "1.5 eV": 7.7, "2 eV": 7.7, "3 eV": 9.2, "5 eV": 11}, "colour_CIELAB": {"L*": 66, "a*": 1, "b*": -5, "C*": 5}, "sunlight_absorbed_by_an_opaque_piece_percent": 63, "daylight_through_a_10_nm_film_percent": 42, "width_of_hyperbolic_range_eV": 0.0, "absorption_of_a_small_sphere_in_water_um2_per_um3": {"400 to 700 nm": 8.4, "700 to 1350 nm": 3.0}, "mean_interband_ε2_from_800_to_2500_nm": 7.8}, "structure": {"cell": {"a": 4.176, "b": 4.039, "c": 9.06, "beta": 91.11}, "sites": [["La", "2e", 0.2377, 0.25, 0.2826], ["As", "2e", 0.6913, 0.25, 0.0063], ["Se", "2e", 0.2553, 0.25, 0.6283]], "relaxed_in": "r²SCAN+rVV10", "starting_structure": "a calculated one, made by putting other elements into a structure from the Materials Project or the Crystallography Open Database and relaxing it with the learned potential PET-OMat"}, "ground_state": {"method": "r²SCAN+rVV10", "program": "dft", "energy_above_hull_meV_per_atom": 13, "magnetic_order": "none"}, "notes_on_the_results": {"notes": ["In this method it is a semimetal, whose few free carriers depend on how the Fermi level is smeared. Their plasma energy comes out about 0.7 eV (1.1 along b, 0.7 along a and 0.2 along c), which is too rough to count as a value, and the plasmon gets none either.", "Up to 8 eV, the mean ε₂ of the transitions between bands has local peaks of 11 at 2.7 eV and 11 at 4.2 eV. It is already over 1 at 0.3 eV, the lowest energy that is looked at, so no onset is given.", "At 633 nm, by axis, ε is 7.1 + 12i along b, 9.9 + 4.1i nearly perpendicular to the ab plane and 15 + 7.0i at 6° from a. Depending on the polarisation, the reflectance runs from 29 to 40%, a contrast of 11 points.", "The absorption of a small sphere of it in water has no strong, clear peak between 0.5 and 5 eV, but rises to 40 μm² per μm³ by 5 eV. The sphere's plasmon needs ε₁ near −3.5 and a small ε₂.", "From 5.66 eV to 6.07 eV, ε₁ is negative for one polarisation and positive for another, and that is the widest of several such stretches. But to count as hyperbolic it has to be larger in size than ε₂ in both, and no such range is 0.05 eV wide. Within that stretch it comes nearest at 5.79 eV, where ε is −0.70 + 9.8i at 28° from a and 0.67 + 9.7i at 27° from c.", "The remaining notes are on the crystal's structure and ground state.", "The crystal lies 13 meV per atom above another structure of this formula, one built by analogy with a form of CeAsSe, in space group Pnma."]}, "run_times": {"this_property": ["r²SCAN+rVV10 single point with independent-particle optics (6 atoms, 200 k-points, 109 bands, k·p interpolation between the k-points): 94 s on 4 vCPUs (AMD EPYC)."]}}